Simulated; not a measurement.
{"formula": "KBe4SbO7", "space_group": "P6_3mc", "property": "Mössbauer parameters", "of": {"nucleus": "121Sb"}, "method": {"name": "r²SCAN", "program": "dft", "known_error": "In our tests its isomer shifts missed 16 measured ones by 0.5 mm/s on average, and its quadrupole couplings missed 83 measured ones of various elements, three of them Sb's, by 10% in the median."}, "notes": ["The parameters are for atoms at rest. Velocities are for the γ ray of 37.13 keV. The coupling is eQVzz, for the ground level's tabulated quadrupole moment Q of −543 mb (Stone, IAEA, INDC(NDS)-0833, 2021).", "The isomer shift is against InSb, from the density at the nucleus by a straight line that is fitted to the measured shifts of 16 sites. In our tests that line put InSb itself at +0.47 mm/s, and not at zero. How well it ranks similar crystals hasn't been tested.", "Spin–orbit coupling is left out, which can move the gradients at and beside Sb. In our tests it moved some heavy elements' by next to nothing, and Bi's in Bi₂Se₃ by over half.", "The remaining notes are on the crystal's structure and ground state.", "The gap in r²SCAN is typically 20 to 30% too narrow, by our tests."], "structure": {"cell": {"a": 5.479, "c": 8.936}, "sites": [["K", "2b", "1/3", "2/3", 0], ["Be", "2a", 0, 0, 0.0639], ["Be", "6c", 0.1659, 0.8341, 0.3119], ["Sb", "2b", "1/3", "2/3", 0.6248], ["O", "2a", 0, 0, 0.25], ["O", "6c", 0.1616, 0.8384, 0.4967], ["O", "6c", 0.4956, 0.5044, 0.2535]], "relaxed_in": "r²SCAN", "starting_structure": "a guess, made by putting other elements into another crystal's structure, and relaxing or resizing it with learned potentials"}, "values": {"sites": {"Sb": {"isomer_shift_mm_per_s": 8.59, "quadrupole_coupling_mm_per_s": 0.12, "Vzz_1e21_V_per_m2": -0.28, "asymmetry": 0, "Vzz_axis": "along c"}}}, "ground_state": {"method": "r²SCAN", "program": "dft", "energy_above_hull_meV_per_atom": 0, "magnetic_order": "none"}, "notes_on_the_results": {"notes": ["By Löwdin's projections, Sb's valence shell holds 0.94 s and 1.73 p electrons, of which the p orbital along the axis of Vzz holds 0.58 electrons, and the two across it 0.58 each on average. These counts move charge from anions to cations, so they compare only between sites with like neighbours, and to about 0.03 electron. In our tests an imbalance of under 0.2 electron followed the gradient poorly. In a few test crystals an s electron was worth about −19 mm/s of shift, and a p electron +1."]}, "run_times": {"this_property": ["r²SCAN single point with electric field gradients (26 atoms, 245 k-points): 24 s on 4 vCPUs (Intel Xeon).", "r²SCAN single point (26 atoms, 245 k-points): 37 s on 4 vCPUs (Intel Xeon).", "Together these used 4.1 vCPU-minutes."]}}